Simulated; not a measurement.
{"formula": "C14H12O2S2", "space_group": "P-1", "property": "refractive index and optical absorption", "method": {"name": "r²SCAN+rVV10 by independent particles, moved to HSE06's gap, without excitons, local fields, phonons or spin–orbit coupling", "program": "dft", "known_error": "In our tests on three crystals of molecules or rare-gas atoms the refractive index was 6 to 9% too high, partly because their relaxed cells are denser than the measured ones."}, "notes": ["Local fields, which are strong in a molecule or a molecular ion, would lower the index most along its bonds, and can halve the birefringence, though they hardly changed a carbonate's.", "The onsets rest on HSE06's gap, which is too narrow in such crystals, and leave out excitons, which lower a real edge and so take back much of that error, or reverse it. In our two tests, that gap lay 0.3 and 0.4 eV above the measured edge of absorption.", "Coordinates of k are in the reciprocal axes of the conventional cell.", "The remaining notes are on the crystal's structure and ground state.", "In a crystal of molecules, the gap in r²SCAN+rVV10 was typically 35 to 45% narrower than by G₀W₀ in our tests."], "values": {"refractive_index_at_long_wavelengths": 1.86, "electronic_permittivity": 3.46, "refractive_index_at_589_nm": 1.91, "refractive_index_at_589_nm_by_polarisation": {"at 8° from b": 1.79, "at 18° from c": 1.9, "at 39° from a": 2.04}, "birefringence_at_long_wavelengths": 0.225, "birefringence_at_589_nm": 0.25, "abbe_number": 23, "onset_of_direct_absorption_at_1_per_μm_eV": 4.32, "onset_above_band_gap_eV": 0.08, "onset_of_direct_absorption_at_10_per_μm_eV": 4.43, "direct_absorption_at_589_nm_per_μm": 0, "efficiency_of_an_ideal_solar_cell_0.5_μm_thick_by_direct_absorption_percent": 0.0}, "structure": {"cell": {"a": 7.611, "b": 8.44, "c": 10.301, "alpha": 100.96, "beta": 95.79, "gamma": 113.47}, "sites": [["C", "2i", 0.0052, 0.3251, 0.3878], ["C", "2i", 0.0217, 0.7883, 0.5253], ["C", "2i", 0.0485, 0.0976, 0.8531], ["C", "2i", 0.0557, 0.7007, 0.9525], ["C", "2i", 0.1467, 0.9347, 0.1541], ["C", "2i", 0.1421, 0.3375, 0.0553], ["C", "2i", 0.1543, 0.7125, 0.7121], ["C", "2i", 0.2011, 0.9314, 0.5381], ["C", "2i", 0.1904, 0.2314, 0.9569], ["C", "2i", 0.1994, 0.8342, 0.0562], ["C", "2i", 0.1965, 0.4827, 0.4081], ["C", "2i", 0.3029, 0.4899, 0.1571], ["C", "2i", 0.3352, 0.8527, 0.7237], ["C", "2i", 0.3588, 0.9636, 0.6368], ["H", "2i", 0.1004, 0.2404, 0.5537], ["H", "2i", 0.0904, 0.0195, 0.7771], ["H", "2i", 0.1824, 0.5977, 0.3832], ["H", "2i", 0.2194, 1.0188, 0.4709], ["H", "2i", 0.257, 0.04, 0.2353], ["H", "2i", 0.2737, 0.5202, 0.512], ["H", "2i", 0.2719, 0.6065, 0.184], ["H", "2i", 0.3503, 0.8559, 0.0583], ["H", "2i", 0.343, 0.258, 0.9624], ["H", "2i", 0.4384, 0.5279, 0.1189], ["H", "2i", 0.454, 0.8706, 0.801], ["H", "2i", 0.4982, 0.0756, 0.6458], ["O", "2i", 0.3444, 0.6211, 0.8898], ["O", "2i", 0.4375, 0.3862, 0.6178], ["S", "2i", 0.1382, 0.5759, 0.8298], ["S", "2i", 0.3793, 0.4483, 0.3174]], "relaxed_in": "r²SCAN+rVV10", "starting_structure": "a measured one from the Crystallography Open Database"}, "ground_state": {"method": "r²SCAN+rVV10", "program": "dft", "energy_above_hull_meV_per_atom": 227, "magnetic_order": "none"}, "notes_on_the_results": {"notes": ["Every transition is moved up by 0.91 eV, which makes the least direct gap 4.28 eV, as in HSE06. The band gap in HSE06 is 4.24 eV, and without phonons nothing is absorbed between the two.", "The transition across r²SCAN+rVV10's least direct gap, at the zone-boundary point k = (0.5, −0.5, 0.5), is forbidden or nearly so: its Kane energy 2|p|²/m is under 0.01 eV. The first transition at that point whose mean Kane energy is 1 eV or more lies 1.10 eV higher.", "Some polarisation reaches 1 per μm at 4.29 eV, and at 4.48 eV all of them do, a spread of 0.19 eV. The first polarisation lies at 40° from a and the last at 19° from c, 84° apart.", "Up to 11 eV, the mean ε₂, smoothed by 0.1 eV, has peaks of 5.6 at 5.8 eV and 1.7 at 8.5 eV.", "The remaining notes are on the crystal's structure and ground state.", "Its volume ends 6% smaller than in the measured structure from which it began. The calculation leaves out thermal and zero-point expansion."]}, "run_times": {"this_property": ["HSE06 single point with band energies (60 atoms, 12 k-points, bands at 7 k-points): 53 s on 16 vCPUs (Intel Xeon).", "r²SCAN+rVV10 single point with independent-particle optics (60 atoms, 48 k-points, 235 bands, k·p interpolation between the k-points): 1.8 min on 16 vCPUs (Intel Xeon).", "r²SCAN+rVV10 single point with independent-particle optics (60 atoms, 48 k-points, 1 k-point for the optics, 84 empty bands): 69 s on 16 vCPUs (Intel Xeon).", "Together these used 61 vCPU-minutes."]}}